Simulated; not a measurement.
{"material": "amorphous In₆₀Ga₁₇Zn₁₃W₁₀ oxide", "family": "amorphous oxide semiconductors", "design": {"base": "In", "second": "Zn", "second_percent": 13, "third": "Ga", "third_percent": 17, "fourth": "W", "fourth_percent": 10}, "nominal_atomic_percent": {"Ga": 6.58, "In": 23.21, "O": 61.32, "W": 3.87, "Zn": 5.03}, "method": "One cell of this glass, which learned potentials quenched from the melt and DFT then relaxed. One cell's values scatter about the glass's. Springs kept the hot anions from pairing. So fast a quench leaves more disorder than a real glass has, and the composition may really crystallise or unmix. VASP then calculated the cells in r²SCAN+rVV10 at one k-point, without spin. A cell counts as relaxed if no force is over 0.15 eV/Å. A learned potential proposes how the ions follow a strain or a field, and directions in which it slides are pinned. That can leave one cell's modulus a fifth too high. The moduli are Voigt's averages, an upper bound. Neighbours are counted within 1.32 times the cation's usual distance to its three nearest anions, and their means are over the cations. The mean bond length averages each kind of bond's median. The formation energy is from the elements' crystals and molecules, whose runs had their own cutoff and k-meshes, with no correction. The electrons' responses are plain r²SCAN's. ε∞ is from our DFT code, by perturbation theory on a 3×3×3 mesh, with the cells as VASP had relaxed them. The ions' part of κ is VASP's, with Born charges from a finite field at one k-point. The spectrum is VASP's, of independent electrons on a 3×3×3 mesh, with the empty bands raised by HSE06's shift. Tauc's line is fitted where α is 30,000 to 200,000 per cm, and no gap is given where it ends well below the cells' lowest transitions. The index is at 633 nm, from our DFT code's ε∞, with that spectrum's dispersion.", "check_against_measurements": {"summary": "Against measurements on dense films and bulk glasses of oxides and oxynitrides, this method's mean error, and its root-mean-square error in a change, were: density 1% low and 5% (45 cases); Young's modulus 18% low and 21% (29 cases); index 1% high and 3% (34 cases); dielectric constant κ 3% low and 37% (76 cases); Tauc gap 13% low and 23% (31 cases, and 1 with no value). Over amorphous materials of all sorts, they were 1% high and 2% for 50 bond lengths, and 1% high and 13% for 53 coordination numbers. No formation energy or thermal conductivity was compared. Those cases had ε∞ from VASP's finite field at one k-point, so the index and κ with our DFT code's ε∞ haven't been compared with measurements.", "properties": {"density": {"bar": "met", "least_change_taken_as_resolved": "12%"}, "Young's modulus": {"bar": "missed, with an error in a change of 21% (23% among films), against a bar of 11% and 64% for predicting no change", "least_change_taken_as_resolved": "26%"}, "refractive index": {"bar": "missed, with an error in a change of 4.1% among films, against a bar of 3.5% and 19% for predicting no change", "least_change_taken_as_resolved": "7%"}, "dielectric constant κ": {"bar": "missed, with an error in a change of 37% (45% among films), against a bar of 15% and 90% for predicting no change", "least_change_taken_as_resolved": "57%"}, "mean bond length": {"bar": "missed, with an error in a change of 2.7% among films, against a bar of 2% and 22% for predicting no change", "least_change_taken_as_resolved": "4%"}, "mean coordination number": {"bar": "missed, with an error in a change of 13% (15% among films), against a bar of 10% and 69% for predicting no change", "least_change_taken_as_resolved": "17%"}}}, "atoms_in_the_cell": {"Ga": 6, "In": 24, "O": 62, "W": 4, "Zn": 5}, "density_g_per_cm3": 6.544, "youngs_modulus_gpa": 105.819, "mean_coordination": 5.231, "mean_bond_length_angstrom": 2.082, "formation_energy_ev_per_atom": -1.881, "static_dielectric_constant": 14.212, "refractive_index": 2.093, "tauc_gap_ev": 2.88, "bulk_modulus_gpa": 101.225, "shear_modulus_gpa": 39.908, "electronic_dielectric_constant": 4.182, "hse06_gap_between_levels_at_gamma_ev": 2.778, "failures": [], "structure_from_the_learned_potential": {"cubic_cell_side_angstrom": 11.023, "positions_angstrom": {"Ga": [[0.184, 2.311, 5.506], [10.843, 8.622, 8.404], [1.618, 0.117, 6.853], [4.315, 5.159, 5.71], [3.328, 2.81, 0.101], [2.723, 8.126, 9.697]], "In": [[5.566, 9.028, 10.761], [6.497, 10.385, 4.569], [7.713, 5.128, 8.383], [3.857, 10.633, 1.617], [8.688, 7.325, 10.792], [1.268, 1.747, 2.344], [9.508, 10.501, 0.859], [7.325, 7.425, 5.507], [4.265, 1.72, 4.663], [10.202, 1.294, 8.657], [6.287, 5.126, 0.294], [5.138, 7.323, 2.994], [1.694, 10.887, 10.073], [3.25, 8.183, 6.359], [6.882, 4.618, 3.949], [3.907, 4.212, 2.613], [7.791, 2.072, 6.233], [10.037, 4.91, 3.731], [3.621, 5.404, 8.986], [4.704, 10.793, 7.284], [8.849, 2.094, 3.223], [1.705, 6.069, 1.162], [9.753, 10.41, 5.663], [6.306, 1.565, 1.566]], "O": [[9.847, 1.8, 6.663], [4.841, 3.827, 4.526], [1.835, 8.589, 4.644], [9.003, 4.055, 1.787], [9.801, 5.11, 7.737], [6.971, 3.521, 7.374], [10.929, 5.463, 11.0], [4.963, 9.289, 5.772], [3.015, 6.596, 10.708], [1.291, 8.474, 1.91], [8.308, 5.232, 10.48], [6.917, 8.528, 3.648], [0.054, 11.007, 2.299], [6.611, 7.277, 10.957], [1.352, 1.197, 8.423], [0.689, 0.483, 5.27], [9.355, 8.459, 1.301], [5.355, 1.208, 8.714], [5.694, 4.869, 9.405], [2.848, 6.243, 5.748], [1.021, 8.817, 9.762], [2.581, 1.138, 0.618], [0.511, 7.279, 7.33], [1.561, 5.097, 8.479], [7.161, 6.873, 7.47], [2.405, 10.746, 3.134], [7.224, 2.05, 10.562], [4.974, 3.191, 0.955], [3.688, 7.411, 8.298], [0.095, 2.773, 0.857], [0.434, 6.014, 2.755], [5.174, 0.431, 3.154], [10.282, 9.147, 4.001], [2.838, 2.531, 3.396], [8.25, 0.726, 1.842], [4.088, 4.219, 7.224], [8.082, 0.751, 8.265], [1.055, 3.534, 6.546], [8.441, 6.328, 3.986], [10.838, 10.193, 7.435], [6.014, 9.766, 8.762], [9.184, 8.186, 9.009], [7.778, 10.23, 10.516], [8.58, 3.682, 4.82], [6.845, 2.73, 3.124], [5.488, 0.139, 0.259], [10.666, 0.206, 10.356], [3.41, 9.67, 10.493], [4.697, 8.759, 1.654], [2.422, 4.059, 1.114], [9.655, 3.095, 9.67], [0.189, 5.618, 5.315], [5.916, 0.983, 5.875], [8.346, 0.609, 4.705], [3.423, 3.205, 9.389], [7.98, 9.324, 6.192], [5.885, 5.473, 2.257], [2.739, 9.856, 7.535], [10.848, 2.738, 3.722], [3.257, 6.234, 2.875], [5.649, 6.26, 4.908], [3.201, 1.254, 6.445]], "W": [[9.984, 3.964, 0.198], [1.006, 9.523, 3.258], [6.892, 0.577, 9.632], [0.398, 5.44, 7.146]], "Zn": [[2.516, 2.811, 7.666], [5.33, 3.14, 8.376], [7.533, 8.732, 8.073], [8.832, 8.039, 3.07], [1.692, 6.517, 4.174]]}}, "structure_relaxed_by_dft": {"cubic_cell_side_angstrom": 10.988, "positions_angstrom": {"Ga": [[0.212, 2.319, 5.468], [10.834, 8.573, 8.356], [1.605, 0.102, 6.833], [4.262, 5.129, 5.699], [3.297, 2.795, 0.112], [2.728, 8.084, 9.66]], "In": [[5.537, 8.974, 10.725], [6.473, 10.361, 4.555], [7.724, 5.11, 8.353], [3.843, 10.594, 1.618], [8.678, 7.306, 10.756], [1.265, 1.783, 2.33], [9.49, 10.47, 0.866], [7.261, 7.416, 5.499], [4.241, 1.713, 4.662], [10.168, 1.282, 8.618], [6.285, 5.094, 0.317], [5.091, 7.315, 3.013], [1.687, 10.845, 10.042], [3.207, 8.127, 6.346], [6.847, 4.607, 3.959], [3.895, 4.2, 2.622], [7.769, 2.063, 6.209], [9.978, 4.904, 3.684], [3.643, 5.368, 8.969], [4.679, 10.739, 7.266], [8.827, 2.086, 3.204], [1.698, 6.062, 1.165], [9.718, 10.388, 5.641], [6.282, 1.554, 1.559]], "O": [[9.833, 1.793, 6.62], [4.843, 3.803, 4.526], [1.858, 8.56, 4.618], [8.969, 4.061, 1.767], [9.819, 5.158, 7.712], [6.969, 3.529, 7.329], [10.916, 5.437, 10.934], [4.931, 9.236, 5.742], [3.039, 6.563, 10.696], [1.309, 8.496, 1.886], [8.296, 5.211, 10.457], [6.88, 8.513, 3.632], [0.045, 0.019, 2.316], [6.6, 7.244, 10.932], [1.351, 1.194, 8.402], [0.695, 0.466, 5.228], [9.337, 8.431, 1.304], [5.325, 1.193, 8.699], [5.703, 4.83, 9.39], [2.752, 6.17, 5.777], [1.017, 8.758, 9.751], [2.564, 1.12, 0.627], [0.595, 7.303, 7.233], [1.588, 5.12, 8.458], [7.142, 6.849, 7.453], [2.406, 10.754, 3.141], [7.215, 2.038, 10.535], [4.944, 3.172, 0.967], [3.72, 7.373, 8.27], [0.068, 2.739, 0.823], [0.38, 6.058, 2.714], [5.152, 0.439, 3.148], [10.256, 9.118, 3.99], [2.793, 2.563, 3.448], [8.212, 0.71, 1.842], [4.09, 4.173, 7.208], [8.045, 0.765, 8.214], [1.087, 3.541, 6.522], [8.376, 6.303, 3.984], [10.796, 10.171, 7.42], [6.0, 9.741, 8.74], [9.175, 8.115, 8.955], [7.783, 10.176, 10.464], [8.552, 3.665, 4.812], [6.829, 2.738, 3.096], [5.482, 0.116, 0.254], [10.633, 0.192, 10.314], [3.411, 9.642, 10.44], [4.656, 8.717, 1.649], [2.377, 4.029, 1.147], [9.606, 3.098, 9.582], [0.165, 5.578, 5.263], [5.892, 0.975, 5.873], [8.311, 0.606, 4.676], [3.405, 3.191, 9.371], [7.959, 9.302, 6.175], [5.845, 5.472, 2.266], [2.717, 9.797, 7.529], [10.815, 2.759, 3.692], [3.222, 6.212, 2.891], [5.578, 6.265, 4.918], [3.186, 1.229, 6.429]], "W": [[9.94, 3.954, 0.161], [1.008, 9.525, 3.256], [6.869, 0.557, 9.601], [0.453, 5.444, 7.09]], "Zn": [[2.52, 2.787, 7.654], [5.343, 3.11, 8.347], [7.528, 8.713, 8.056], [8.792, 8.012, 3.067], [1.642, 6.504, 4.16]]}}, "run_times": ["r²SCAN response to a field in our DFT code, 4 runs (101 atoms): 31 to 35 s each on one H100."]}